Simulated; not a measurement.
{"fragment": "Ru(acac)3", "formula": "RuC15H21O6", "covered_by": "C2H5*, 5 in the cell, or 3.1 a nm²", "abbreviations": {"acac": "acetylacetonate, C5H7O2"}, "face": "Ru(0001)", "about": "Part of a network of reactions for the thermal atomic layer deposition of Ru on itself. The slab was cut from the crystal at rev-vdW-DF2's lattice (a = 2.711, c = 4.276 Å), and is 6.4 Å thick, with its lowest 50% of atoms held. In rev-vdW-DF2's tests of this slab with Cl, CO and an adatom, a finer k-mesh than the energies' moved an energy of adsorption by up to 0.01 eV (0.5%), a wider cell (where the site was the same) by 0.01 eV (0.6%), and more held layers by 0.07 eV (3.3%), where the percentages are of those energies' mean size.", "method": "Plane-wave PAW DFT in our DFT code. rev-vdW-DF2 made the structures and vibrations, from starts that learned potentials proposed, and r²SCAN+rVV10, optB88-vdW and RPBE are single points on those structures. optB88-vdW is close kin to rev-vdW-DF2, so their agreement shows little. RPBE has no dispersion, so it binds large fragments too weakly, to the slab and to each other. A star marks what is adsorbed. Energies are electronic, with no zero-point energy unless they say so. PET-MAD ran with D3 dispersion. The slab is Ru100, with its lowest 50 atoms held, in a cell of 1.59 nm² by 30 Å, with a dipole correction. Its k-mesh is 2×2 shifted for structures and 3×3 shifted for energies, which are extrapolated from a Gaussian smearing of 0.2 eV. Each energy had a search for lower electronic states. rev-vdW-DF2's also tested for a magnet, and the other methods have spin only where it found one. In a bond or a structure the slab's atoms are marked (s) and the layer's (l), and z is from the slab's highest atom under the layer alone. Atoms count as bonded within 1.22 times the sum of their covalent radii plus 0.1 Å, and hollows of different stacking aren't told apart. Wavenumbers are with the slab held still, so by the reduced mass the stretch of a bond to one of its atoms is too low, by up to about half where that atom is much the lighter. The layer is held still too, so the stretch of a heavy atom's bond to one of its light atoms can be several times too low. The layer's copies are spectators, and whatever the equation names is added to them. Every structure has that same count, which stay whole on the slab but are arranged anew, and its energy is taken against the layer alone, as its own search arranged it, which needn't be the lowest way. What is added can squeeze the spectators into the rest of a small cell, which can cost more than on a wide face at this coverage. Only a metal atom that is added, bare or in a complex, may bond to spectators, and not if one of its ligands is their like. Any other bond to one counts as another species, and so as another step. Whether such a layer would form, or last at a process's temperature, isn't tested here.", "the_layer_alone_in_rev-vdW-DF2": {"copies_by_their_bonds": {"C to 3 Ru; H to 1 Ru (×2)": 4, "C to 2 Ru; H to 1 Ru": 1}}, "known_errors": ["Against 9 binding energies of H, O and small molecules on Ru, Rh and Ir, derived from measurements, the mean absolute error was 0.33 eV (29% of the mean size) in rev-vdW-DF2, 0.49 (43%) in r²SCAN+rVV10, 0.33 (29%) in optB88-vdW and 0.29 (25%) in RPBE. In rev-vdW-DF2, all of them were too strong. RPBE's error is mostly that of NH₃ and two alkanes, which it binds too weakly or not at all. In rev-vdW-DF2, 7 differences between them of over 0.2 eV (0.61 on average) were 25% off, and 100% had the right sign. So rev-vdW-DF2 missed our pass mark (0.2 eV and 25%, with differences under 50% off and 85% right in sign). Trends between faces are barely tested. No measured case had a halogen, a precursor or a large ligand, or was on Mo or a compound.", "In all 26 whole reactions that were checked against tabulated enthalpies (of metal halides, carbonyls and RuO₄), all four methods put the way from the gaseous precursor to the film too far uphill, by a mean 1.6 to 1.9 eV a molecule (47% to 57% of the mean size). Their spread doesn't show this error, and how it's shared among the steps is unknown.", "That check is of clean faces. Among spectators only two values were checked, water's binding among O on Ru and CO's barrier to burning among O on Rh (with 0.44 of a layer, against the measured 0.5), and the mean absolute error was 0.18 eV (20% of the mean size) in rev-vdW-DF2, 0.33 (37%) in r²SCAN+rVV10, 0.18 (21%) in optB88-vdW and 0.27 (30%) in RPBE. These are too few for a pass.", "A lower arrangement may exist. A fragment that is no step's reactant has seldom had such a start.", "Of 161 random states and tops on covered faces, a search twice as long from another seed found one lower by over 0.1 eV for 29 (18%), by 1.12 eV at most, and only a higher one for 25. It found one for 1 of the 2 that had none.", "In 14 random cases with no spin in the narrower cells, VASP's r²SCAN+rVV10 gave the saddles' heights over their two ends within 0.008 eV of this program's on average (1.0% of their mean size), and 0.04 eV at worst."], "search": "The learned potential PET-MAD relaxed 56 starts, and then 48 changes to the lowest. The starts brought the free molecule down onto the layer or into a hole in it, or took its poses from the clean face, so a lower form may lie behind a barrier. Another learned potential relaxed the lowest again. DFT relaxed 5 of the proposed structures.", "reaction": "Ru(acac)3(g) → Ru(acac)3*", "its_energy_eV": {"covered": {"rev-vdW-DF2": -2.63, "r²SCAN+rVV10": -3.24, "optB88-vdW": -2.88, "RPBE": 1.98, "range": "5.22 eV, 195% of their mean size (0.61 eV without RPBE)", "signs": "differ, but only by RPBE's"}, "clean": {"rev-vdW-DF2": -3.3, "r²SCAN+rVV10": -3.88, "optB88-vdW": -3.23, "RPBE": 1.01}}, "rise_from_the_clean_face_eV": {"rev-vdW-DF2": 0.67, "r²SCAN+rVV10": 0.64, "optB88-vdW": 0.35, "RPBE": 0.96, "range": "0.61 eV, 93% of their mean size (0.32 eV without RPBE)", "signs": "agree"}, "in_rev-vdW-DF2": {"bonded": "H to 1 Ru; O to 1 Ru (×3); C to 1 Ru (×3)", "bonded_on_the_clean_face": "Ru to 1 Ru; C to 1 Ru (×5); O to 1 Ru (×3)", "bonds_to_the_slab_Å": {"H26–Ru(s)": [1.97], "O29–Ru(s)": [2.22], "C34–Ru(s)": [2.19], "O35–Ru(s)": [2.17], "C36–Ru(s)": [2.24], "C38–Ru(s)": [2.23], "O43–Ru(s)": [2.09]}, "own_bonds_Å": {"C2–C6": 1.51, "Ru1–O7": 2.01, "C6–O7": 1.29, "C6–C8": 1.4, "C8–C10": 1.41, "C10–C11": 1.51, "Ru1–O15": 2.01, "C10–O15": 1.28, "C16–C20": 1.5, "Ru1–O21": 2.01, "C20–O21": 1.28, "C20–C22": 1.41, "C22–C24": 1.39, "C24–C25": 1.49, "C25–H26": 1.15, "Ru1–O29": 2.09, "C24–O29": 1.32, "C30–C34": 1.51, "Ru1–O35": 2.04, "C34–O35": 1.4, "C34–C36": 1.44, "C36–C38": 1.47, "C38–C39": 1.52, "Ru1–O43": 2.07, "C38–O43": 1.42}, "bader_charge_e": -1.11, "bader_charges_e": {"Ru1": 1.47, "C2": 0.02, "C6": 0.73, "O7": -1.09, "C8": -0.07, "C10": 0.73, "C11": 0.02, "O15": -1.08, "C16": 0.02, "C20": 0.74, "O21": -1.07, "C22": -0.04, "C24": 0.66, "C25": -0.05, "O29": -1.09, "C30": 0.02, "C34": 0.41, "O35": -1.01, "C36": -0.1, "C38": 0.36, "C39": 0.02, "O43": -1.01}, "work_function_eV": {"the_layer_alone": 3.94, "with_it": 3.42}, "moment_of_the_cell_μB": 0.36, "wavenumbers_cm-1": "53 56 64 66 72 76 88 95 100 103 108 125 152 176 178 181 187 194 200 207 221 236 238 250 262 265 271 286 294 297 322 328 340 372 380 404 429 430 449 453 466 469 501 515 528 546 579 591 612 620 643 659 668 673 760 765 782 802 846 900 916 920 925 933 935 977 986 995 999 1000 1003 1009 1012 1014 1019 1024 1118 1168 1175 1185 1222 1235 1252 1259 1324 1343 1345 1345 1347 1349 1364 1377 1378 1395 1404 1406 1417 1420 1422 1423 1425 1426 1447 1465 1471 1505 1507 1520 2395 2761 2897 2909 2927 2942 2945 2945 2991 2995 2995 2999 3000 3002 3012 3040 3043 3044 3078 3087 3101", "to_the_nearest_spectators_Å": ["H37–H(l) 2.09", "H26–H(l) 2.22", "H41–H(l) 2.23"], "structure_Å": "Ru1 0.00 0.00 3.27; C2 -3.15 0.88 6.05; H3 -3.36 0.54 7.07; H4 -2.97 1.97 6.06; H5 -4.05 0.70 5.44; C6 -1.97 0.17 5.44; O7 -1.54 0.70 4.34; C8 -1.45 -0.97 6.05; H9 -1.90 -1.29 6.99; C10 -0.40 -1.78 5.56; C11 0.03 -3.00 6.33; H12 -0.55 -3.14 7.24; H13 1.10 -2.92 6.58; H14 -0.08 -3.89 5.69; O15 0.25 -1.59 4.47; C16 2.14 2.74 5.79; H17 1.75 3.65 6.26; H18 3.11 3.00 5.32; H19 2.33 1.97 6.55; C20 1.19 2.21 4.75; O21 1.25 0.94 4.53; C22 0.30 3.09 4.10; H23 0.18 4.07 4.55; C24 -0.47 2.84 2.97; C25 -1.51 3.84 2.58; H26 -1.13 4.57 1.79; H27 -2.41 3.31 2.21; H28 -1.79 4.50 3.41; O29 -0.36 1.77 2.21; C30 -1.98 -3.24 2.70; H31 -1.79 -4.32 2.65; H32 -2.08 -2.92 3.76; H33 -2.97 -3.04 2.23; C34 -0.89 -2.44 2.03; O35 -1.22 -1.08 2.05; C36 0.46 -2.93 2.08; H37 0.57 -3.93 2.51; C38 1.71 -2.15 2.04; C39 2.77 -2.48 3.07; H40 2.40 -2.21 4.08; H41 3.69 -1.92 2.87; H42 3.01 -3.55 3.05; O43 1.44 -0.75 1.98; Ru(s) -1.68 4.18 -0.05; Ru(s) -0.32 1.82 -0.01; Ru(s) -0.32 -2.95 -0.02; Ru(s) -1.61 -0.59 -0.03; Ru(s) 2.38 -2.83 0.03; Ru(s) 1.10 -0.52 -0.07; H(l) -0.09 -5.84 3.05; H(l) 0.36 6.20 1.96; H(l) 5.56 -2.54 1.83"}, "run_times": ["a search for a fragment's layers with the learned potential PET-MAD (226 atoms): 10,704 s on 16 vCPUs (Intel Xeon).", "anneals by molecular dynamics, and relaxations with a learned potential, and not DFT (135 atoms): 121 s on one shared H100.", "relaxations with a learned potential, and not DFT, 2 runs (135 to 178 atoms): 2 to 3 s each on one shared H100.", "rev-vdW-DF2 relaxation of a slab in our DFT code, 9 runs (135 to 178 atoms): 210 to 2,555 s each on 16 vCPUs (AMD EPYC, Intel Xeon).", "rev-vdW-DF2 single point on a slab in our DFT code, with a search for lower electronic states, 2 runs (135 atoms): 92 to 3,025 s each on 16 vCPUs (AMD EPYC, Intel Xeon).", "a search for a fragment's poses with the learned potential PET-MAD (143 atoms): 813 s on 16 vCPUs (AMD EPYC).", "a search for a fragment's poses among spectators with the learned potential PET-MAD (178 atoms): 1,124 s on 16 vCPUs (AMD EPYC).", "a run of our DFT code that needed more memory (135 atoms): 374 s on 16 vCPUs (AMD EPYC).", "rev-vdW-DF2 single point on a slab in our DFT code, with a search for lower electronic states, 2 runs (135 to 178 atoms): 576 to 637 s each on 32 vCPUs (AMD EPYC).", "r²SCAN+rVV10 single point on a slab in our DFT code, with a search for lower electronic states (135 atoms): 678 s on 16 vCPUs (AMD EPYC).", "optB88-vdW single point on a slab in our DFT code, with a search for lower electronic states (135 atoms): 373 s on 16 vCPUs (Intel Xeon).", "RPBE single point on a slab in our DFT code, with a search for lower electronic states (135 atoms): 401 s on 16 vCPUs (Intel Xeon).", "rev-vdW-DF2 force constants of an adsorbate by finite differences in our DFT code, 8 runs (178 atoms): 2,838 to 5,236 s each on 16 vCPUs (AMD EPYC, Intel Xeon).", "r²SCAN+rVV10 single point on a slab in our DFT code, with a search for lower electronic states (178 atoms): 913 s on 32 vCPUs (AMD EPYC).", "optB88-vdW single point on a slab in our DFT code, with a search for lower electronic states (178 atoms): 461 s on 32 vCPUs (AMD EPYC).", "RPBE single point on a slab in our DFT code, with a search for lower electronic states (178 atoms): 417 s on 32 vCPUs (AMD EPYC)."]}